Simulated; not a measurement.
{"fragment": "SiH3", "formula": "SiH3", "covered_by": "acac*, 5 in the cell, or 3.4 a nm²", "abbreviations": {"acac": "acetylacetonate, C5H7O2"}, "face": "CoSi₂(111)", "about": "Part of a network of reactions for the thermal atomic layer deposition of CoSi2 on itself. The slab was cut from the crystal at rev-vdW-DF2's lattice (a = 5.349 Å), and is 10.7 Å thick, with its lowest 50% of atoms held and Si outermost. In rev-vdW-DF2 it had the lowest surface energy of 18 endings of 9 low-index faces that aren't polar, each in its smallest cell, at chemical potentials midway between those of the film's equilibria with its two neighbouring solids. In rev-vdW-DF2's tests of this slab with Cl, CO and an adatom, a finer k-mesh than the energies' moved an energy of adsorption by up to 0.02 eV (1.6%), a wider cell (where the site was the same) by 0.01 eV (1.2%), and more held layers by 0.09 eV (7.5%), where the percentages are of those energies' mean size.", "method": "Plane-wave PAW DFT in our DFT code. rev-vdW-DF2 made the structures and vibrations, from starts that learned potentials proposed, and r²SCAN+rVV10, optB88-vdW and RPBE are single points on those structures. optB88-vdW is close kin to rev-vdW-DF2, so their agreement shows little. RPBE has no dispersion, so it binds large fragments too weakly, to the slab and to each other. A star marks what is adsorbed. Energies are electronic, with no zero-point energy unless they say so. PET-MAD ran with D3 dispersion. The slab is Co48Si96, with its lowest 72 atoms held, in a cell of 1.49 nm² by 30 Å, with a dipole correction. Its k-mesh is 2×2 shifted for structures and 3×3 shifted for energies, which are extrapolated from a Gaussian smearing of 0.2 eV. Each energy had a search for lower electronic states. rev-vdW-DF2's also tested for a magnet, and the other methods have spin only where it found one. In a bond or a structure the slab's atoms are marked (s) and the layer's (l), and z is from the slab's highest atom under the layer alone. Atoms count as bonded within 1.22 times the sum of their covalent radii plus 0.1 Å, and hollows of different stacking aren't told apart. Wavenumbers are with the slab held still, so by the reduced mass the stretch of a bond to one of its atoms is too low, by up to about half where that atom is much the lighter. The layer is held still too, so the stretch of a heavy atom's bond to one of its light atoms can be several times too low. The layer's copies are spectators, and whatever the equation names is added to them. Every structure has that same count, which stay whole on the slab but are arranged anew, and its energy is taken against the layer alone, as its own search arranged it, which needn't be the lowest way. What is added can squeeze the spectators into the rest of a small cell, which can cost more than on a wide face at this coverage. Only a metal atom that is added, bare or in a complex, may bond to spectators, and not if one of its ligands is their like. Any other bond to one counts as another species, and so as another step. Whether such a layer would form, or last at a process's temperature, isn't tested here.", "the_layer_alone_in_rev-vdW-DF2": {"copies_by_their_bonds": {"O to 1 Si (×2)": 5}}, "known_errors": ["Against 9 binding energies of H, O and small molecules on Ru, Rh and Ir, derived from measurements, the mean absolute error was 0.33 eV (29% of the mean size) in rev-vdW-DF2, 0.49 (43%) in r²SCAN+rVV10, 0.33 (29%) in optB88-vdW and 0.29 (25%) in RPBE. In rev-vdW-DF2, all of them were too strong. RPBE's error is mostly that of NH₃ and two alkanes, which it binds too weakly or not at all. In rev-vdW-DF2, 7 differences between them of over 0.2 eV (0.61 on average) were 25% off, and 100% had the right sign. So rev-vdW-DF2 missed our pass mark (0.2 eV and 25%, with differences under 50% off and 85% right in sign). Trends between faces are barely tested. No measured case had a halogen, a precursor or a large ligand, or was on Mo or a compound.", "That check is of clean faces. Among spectators only two values were checked, water's binding among O on Ru and CO's barrier to burning among O on Rh (with 0.44 of a layer, against the measured 0.5), and the mean absolute error was 0.18 eV (20% of the mean size) in rev-vdW-DF2, 0.33 (37%) in r²SCAN+rVV10, 0.18 (21%) in optB88-vdW and 0.27 (30%) in RPBE. These are too few for a pass.", "A lower arrangement may exist. A fragment that is no step's reactant has seldom had such a start.", "Of 161 random states and tops on covered faces, a search twice as long from another seed found one lower by over 0.1 eV for 29 (18%), by 1.12 eV at most, and only a higher one for 25. It found one for 1 of the 2 that had none.", "In 14 random cases with no spin in the narrower cells, VASP's r²SCAN+rVV10 gave the saddles' heights over their two ends within 0.008 eV of this program's on average (1.0% of their mean size), and 0.04 eV at worst."], "search": "The learned potential PET-MAD relaxed 68 starts, and then 48 changes to the lowest. Some were set aside, as it bonded to a spectator (9 starts); a spectator rose out of contact with the slab (1 start). Another learned potential relaxed the lowest again. DFT relaxed 4 of the proposed structures.", "reaction": "SiH4(g) → SiH3* + 0.5 H2(g)", "its_energy_eV": {"covered": {"rev-vdW-DF2": -0.21, "r²SCAN+rVV10": -1.22, "optB88-vdW": 0.28, "RPBE": 0.76, "range": "1.98 eV, 321% of their mean size (1.50 eV without RPBE)", "signs": "differ"}, "clean": {"rev-vdW-DF2": -0.88, "r²SCAN+rVV10": -1.02, "optB88-vdW": -0.81, "RPBE": -0.46}}, "rise_from_the_clean_face_eV": {"rev-vdW-DF2": 0.67, "r²SCAN+rVV10": -0.2, "optB88-vdW": 1.09, "RPBE": 1.22, "range": "1.42 eV, 179% of their mean size (1.29 eV without RPBE)", "signs": "differ"}, "in_rev-vdW-DF2": {"bonded": "Si to 1 Co and 1 Si; H to 1 Co", "bonded_on_the_clean_face": "Si to 1 Co and 3 Si", "bonds_to_the_slab_Å": {"Si1–Si(s)": [2.28], "Si1–Co(s)": [2.35], "H4–Co(s)": [1.57]}, "own_bonds_Å": {"Si1–H2": 1.5, "Si1–H3": 1.49, "Si1–H4": 1.74}, "bader_charge_e": -0.27, "bader_charges_e": {"Si1": 1.47, "H2": -0.66, "H3": -0.66, "H4": -0.42}, "work_function_eV": {"the_layer_alone": 2.62, "with_it": 2.4}, "wavenumbers_cm-1": "123 214 322 411 480 575 635 906 941 1625 2111 2164", "to_the_nearest_spectators_Å": ["H2–H(l) 2.45", "H3–C(l) 2.66", "Si1–O(l) 3.16"], "structure_Å": "Si1 0.00 0.00 1.69; H2 0.84 0.51 2.82; H3 -1.25 -0.54 2.30; H4 -0.68 1.48 1.08; Co(s) -0.29 1.07 -0.38; Si(s) 0.87 -1.10 -0.10; H(l) 3.02 0.56 3.92; C(l) -1.92 -3.10 2.44; O(l) 1.18 2.93 1.80"}, "notes": ["Some of the clean face's values are from a cell of another width."], "notes_on_the_results": {"doubts": ["SiH3*, with the layer, moves an atom of the slab by about 0.96 Å, so it doesn't simply lie on the face as that was cut."]}, "run_times": ["a search for a fragment's layers with the learned potential PET-MAD (270 atoms): 12,859 s on 16 vCPUs (AMD EPYC).", "anneals by molecular dynamics, and relaxations with a learned potential, and not DFT (214 atoms): 112 s on one shared H100.", "relaxations with a learned potential, and not DFT, 2 runs (214 to 218 atoms): 4 to 5 s each on one shared H100.", "rev-vdW-DF2 relaxation of a slab in our DFT code, 9 runs (214 to 218 atoms): 338 to 1,207 s each on 16 vCPUs (AMD EPYC, Intel Xeon).", "rev-vdW-DF2 single point on a slab in our DFT code, with a search for lower electronic states, 3 runs (214 to 218 atoms): 415 to 1,045 s each on 32 vCPUs (AMD EPYC).", "a search for a fragment's poses with the learned potential PET-MAD (148 atoms): 217 s on 16 vCPUs (AMD EPYC).", "a search for a fragment's poses among spectators with the learned potential PET-MAD (218 atoms): 1,891 s on 16 vCPUs (AMD EPYC).", "r²SCAN+rVV10 single point on a slab in our DFT code, with a search for lower electronic states, 2 runs (214 to 218 atoms): 353 to 402 s each on 32 vCPUs (Intel Xeon).", "optB88-vdW single point on a slab in our DFT code, with a search for lower electronic states, 2 runs (214 to 218 atoms): 65 s each on 32 vCPUs (AMD EPYC).", "RPBE single point on a slab in our DFT code, with a search for lower electronic states, 2 runs (214 to 218 atoms): 63 to 71 s each on 32 vCPUs (AMD EPYC).", "rev-vdW-DF2 single point on a slab in our DFT code, with a search for lower electronic states (214 atoms): 122 s on 16 vCPUs (Intel Xeon).", "rev-vdW-DF2 force constants of an adsorbate by finite differences in our DFT code (218 atoms): 709 s on 16 vCPUs (AMD EPYC)."]}